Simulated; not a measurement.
{"material": "amorphous SiO₂/largely crystalline HfO₂ with an oxide layer of 75% Y and 25% Mg", "family": "dipole layers between amorphous silica and largely crystalline hafnia", "design": {"dopant": "Mg", "codopant": "Y", "share": 75}, "added_cations_1e14_per_cm2": {"Mg": 1.81, "Y": 5.44}, "method": "Learned potentials made this structure. NEP89 quenched the two films, and PET-MAD relaxed them, and then, with every mass set to 25 u, melted the middle of the stack at 5000 K, held it at 3200 K for 4.5 ps, cooled it to 1400 K in 9 ps and then to 100 K, and relaxed it. r²SCAN at 500 eV (PAW, Γ point, dipole correction) then relaxed it for up to 12 steps, towards 0.12 eV/Å. Atoms tagged 0 stayed where the potentials put them, and those tagged 2 moved as one body. The undoped stacks' and crystalline oxides' values were calculated beforehand in the DFT code, with the same PAW files. A threshold shift is the vacuum step of a blank, which is the same stack with a layer of HfO₂, less this stack's.", "check_against_measurements": "This method missed its check: for six elements, differences between mean shifts were 0.32 V off, where 0.25 was allowed and predicting no change gives 0.44. That supports a large change's direction, and not its size. The other quantities are unchecked. Measured with Y alone, in other stacks: −0.14 V for 0.1 nm of its oxide, and −0.22 V for 0.7 nm (Zheng et al., IEEE Transactions on Electron Devices, 2022).", "limits": "There is no silicon channel, gate metal or fixed charge, and the layer was put at the interface by hand. The potentials have no explicit long-range electrostatics. PET-MAD's energies favour large dipoles more than r²SCAN's do, so it probably exaggerates differences between layers. The slab's free faces can set its gap. The melt's height is fixed by an assumed volume for each oxide, which the added thickness mostly repeats.", "note": "This is one small glass. Its step scatters from glass to glass by 0.6 to 1.2 V, depending on the layer, so only the mean of many is a prediction. A state's shares are as the DFT code divides it among the atoms, and another division would give other shares.", "zero_of_the_shifts": "The blank only adds HfO₂ to HfO₂, which should shift nothing, yet its vacuum step lies 0.26 ± 0.05 V from that of the stack with no layer, for an unknown cause. So the zero of these shifts is unsure by about that much, and those from the blank were mostly more negative than the measured ones.", "threshold_shift_of_all_cells_V": {"mean": -0.417, "standard_error": 0.074, "cells": 127, "mean_from_the_stack_with_no_layer": -0.151}, "r2SCAN": {"vacuum_step_hafnia_less_silica_eV": -2.038, "slab_gap_eV": 3.574, "highest_filled_state_shares": {"O": 0.96, "Si": 0.04, "Hf": 0.0, "Mg": 0.0, "Y": 0.01}, "lowest_empty_state_shares": {"O": 0.39, "Si": 0.0, "Hf": 0.61, "Mg": 0.0, "Y": 0.0}, "threshold_shift_V": 0.336, "largest_force_left_eV_per_angstrom": 0.116, "dopants": {"Mg": {"effective_coordination_number": 4.29, "oxygen_bond_angstrom": 2.024, "share_of_its_oxygens_on_Si": 0.22, "share_of_its_oxygens_on_Hf": 0.78}, "Y": {"effective_coordination_number": 4.55, "oxygen_bond_angstrom": 2.221, "share_of_its_oxygens_on_Si": 0.43, "share_of_its_oxygens_on_Hf": 0.52}}, "Si_O_Si_bridges": 42, "oxygens_on_one_Si": 12, "O_O_bonds": 0}, "structure_from_the_learned_potentials": {"cell_angstrom": [10.5, 10.5, 29.0], "elements": "O O O O O Si Si Si Si O Si Si O O O O O O O O Si Si O O Si Si O O O O Si O O Si Si O O Si O O Si Si Si Si O Si O O O O O O Si Si O O O Si O O O O O Si O O O O O Si O O Hf O Hf Hf Hf Hf O O O O O O O O O O O Hf O O O O O O O O O O O O O O Hf Hf Hf O O O O O Hf Hf Hf O O O O O Hf Hf Hf Hf Hf Hf O Hf O Hf Hf O O O O O Hf Hf O O Hf O O O O Mg O Y Y O O Y Y O O O Y O Y O O O Mg", "tags": "0110100111100100111001010110001111000011111110111000011100000000001110012211112111212112212221211212122112122121212112121221222211221111212221121111111111111111111", "positions_angstrom": [[1.5, 6.109, 8.657], [7.893, 3.718, 10.555], [0.735, 3.756, 13.538], [9.453, 1.032, 5.33], [8.328, 9.888, 13.818], [4.208, 8.184, 6.335], [9.647, 2.476, 6.125], [8.563, 8.339, 13.355], [0.53, 0.827, 10.549], [5.144, 0.392, 11.359], [7.904, 4.973, 9.556], [3.072, 6.487, 8.524], [7.533, 4.379, 8.026], [0.153, 7.746, 10.172], [8.498, 3.562, 5.712], [2.8, 2.696, 7.649], [1.974, 1.221, 9.831], [2.104, 7.606, 12.087], [4.965, 7.116, 11.979], [9.347, 2.106, 7.688], [7.524, 4.675, 6.44], [0.027, 6.654, 8.974], [7.769, 8.031, 7.769], [1.89, 5.298, 15.31], [6.704, 9.218, 7.799], [0.687, 8.295, 11.593], [3.515, 9.101, 10.695], [3.265, 4.152, 5.565], [8.193, 6.123, 6.056], [9.105, 8.671, 5.529], [0.526, 4.399, 15.033], [4.349, 4.388, 13.818], [9.639, 0.585, 9.756], [6.893, 2.594, 11.158], [9.963, 10.041, 5.842], [0.976, 9.902, 5.322], [5.645, 8.907, 6.614], [2.952, 1.328, 8.514], [6.723, 1.565, 9.867], [1.883, 4.948, 18.02], [6.54, 6.657, 11.85], [3.597, 7.616, 11.211], [1.368, 2.497, 12.792], [4.403, 3.135, 12.808], [10.046, 8.073, 12.736], [2.338, 2.895, 6.093], [7.424, 1.826, 12.441], [3.555, 6.511, 10.04], [6.967, 6.111, 10.332], [3.351, 7.867, 7.688], [0.69, 3.065, 5.96], [9.98, 10.101, 7.464], [4.397, 5.188, 6.203], [5.611, 0.365, 9.827], [6.063, 9.376, 9.298], [6.982, 5.667, 13.037], [5.934, 4.643, 6.0], [2.359, 10.478, 5.937], [3.961, 5.355, 7.771], [3.424, 9.337, 5.515], [2.252, 0.192, 7.569], [2.692, 1.472, 5.342], [4.458, 0.77, 8.778], [8.807, 7.499, 6.662], [10.143, 7.243, 7.525], [4.354, 6.725, 5.588], [0.383, 2.071, 11.562], [9.422, 5.561, 9.418], [5.43, 3.289, 11.566], [9.003, 0.622, 8.245], [7.481, 0.161, 7.816], [3.012, 0.015, 15.85], [4.074, 4.932, 23.249], [5.224, 3.181, 23.674], [8.083, 8.383, 19.588], [4.407, 1.468, 15.728], [8.225, 5.142, 19.475], [3.76, 4.662, 15.701], [10.474, 3.19, 23.678], [1.727, 10.21, 20.059], [5.618, 3.235, 16.128], [7.059, 8.485, 17.807], [2.782, 3.188, 23.625], [0.442, 3.105, 16.083], [5.544, 4.932, 21.86], [1.764, 3.186, 20.004], [9.349, 6.953, 19.25], [5.543, 8.434, 21.858], [10.47, 10.19, 23.673], [5.642, 10.174, 18.236], [8.028, 10.188, 23.623], [8.07, 8.438, 21.666], [5.545, 1.435, 21.855], [8.256, 7.64, 14.819], [2.779, 10.185, 23.62], [5.867, 10.26, 15.949], [7.395, 8.074, 12.222], [2.823, 1.44, 21.665], [4.173, 10.166, 19.632], [2.821, 8.439, 21.661], [9.602, 5.132, 15.146], [5.221, 10.184, 23.67], [5.219, 6.682, 23.673], [9.843, 4.618, 18.574], [5.535, 6.667, 17.997], [1.409, 10.19, 22.147], [3.111, 1.444, 19.542], [8.072, 4.936, 21.668], [10.47, 6.687, 23.674], [7.041, 5.12, 17.81], [8.027, 6.691, 23.624], [0.902, 9.942, 11.403], [6.663, 3.184, 22.148], [8.25, 1.291, 19.55], [1.412, 3.191, 22.15], [3.0, 2.83, 15.778], [6.818, 6.7, 19.948], [8.074, 1.44, 21.667], [6.803, 10.154, 20.005], [8.031, 3.188, 23.625], [3.127, 4.912, 19.56], [4.072, 8.433, 23.246], [9.322, 8.437, 23.251], [5.798, 3.195, 18.143], [6.658, 6.684, 22.149], [9.325, 4.937, 23.252], [2.778, 6.689, 23.616], [4.077, 1.434, 23.249], [1.749, 6.626, 20.106], [0.712, 3.246, 18.096], [6.66, 10.186, 22.148], [0.293, 8.439, 21.861], [4.203, 6.696, 19.537], [7.231, 3.238, 19.82], [1.559, 8.252, 18.069], [4.354, 3.155, 19.678], [9.326, 1.439, 23.252], [2.943, 8.384, 19.496], [0.295, 1.443, 21.862], [2.823, 4.934, 21.663], [1.408, 6.688, 22.145], [1.877, 1.499, 17.95], [4.756, 1.748, 13.692], [0.293, 4.938, 21.859], [4.465, 4.849, 17.831], [0.605, 6.45, 18.513], [10.162, 0.0, 16.223], [6.357, 0.115, 13.125], [4.127, 8.681, 15.502], [9.192, 9.954, 19.156], [5.132, 6.512, 15.949], [0.568, 10.229, 18.158], [3.177, 0.03, 12.274], [9.908, 1.906, 18.841], [7.071, 1.313, 17.957], [4.456, 9.439, 13.588], [8.241, 9.665, 16.011], [4.576, 1.44, 17.854], [7.528, 5.543, 15.052], [2.903, 2.782, 12.189], [4.452, 8.492, 17.778], [1.596, 1.17, 13.675], [1.293, 1.233, 15.606]]}, "structure_after_r2SCAN": {"cell_angstrom": [10.5, 10.5, 29.0], "elements": "O O O O O Si Si Si Si O Si Si O O O O O O O O Si Si O O Si Si O O O O Si O O Si Si O O Si O O Si Si Si Si O Si O O O O O O Si Si O O O Si O O O O O Si O O O O O Si O O Hf O Hf Hf Hf Hf O O O O O O O O O O O Hf O O O O O O O O O O O O O O Hf Hf Hf O O O O O Hf Hf Hf O O O O O Hf Hf Hf Hf Hf Hf O Hf O Hf Hf O O O O O Hf Hf O O Hf O O O O Mg O Y Y O O Y Y O O O Y O Y O O O Mg", "tags": "0110100111100100111001010110001111000011111110111000011100000000001110012211112111212112212221211212122112122121212112121221222211221111212221121111111111111111111", "positions_angstrom": [[1.5, 6.109, 8.657], [7.979, 3.688, 10.542], [0.913, 3.73, 13.452], [9.453, 1.032, 5.33], [8.5, 9.78, 13.792], [4.208, 8.184, 6.335], [9.647, 2.476, 6.125], [8.66, 8.215, 13.338], [0.562, 0.778, 10.545], [5.226, 0.384, 11.354], [7.945, 4.943, 9.543], [3.072, 6.487, 8.524], [7.533, 4.379, 8.026], [0.18, 7.749, 10.146], [8.498, 3.562, 5.712], [2.8, 2.696, 7.649], [2.0, 1.176, 9.833], [2.169, 7.569, 12.057], [5.024, 7.024, 11.968], [9.347, 2.106, 7.688], [7.524, 4.675, 6.44], [0.034, 6.65, 8.963], [7.769, 8.031, 7.769], [1.974, 5.24, 15.297], [6.704, 9.218, 7.799], [0.749, 8.249, 11.564], [3.616, 9.043, 10.684], [3.265, 4.152, 5.565], [8.193, 6.123, 6.056], [9.105, 8.671, 5.529], [0.694, 4.252, 14.977], [4.429, 4.286, 13.93], [9.659, 0.57, 9.758], [6.986, 2.561, 11.145], [9.963, 10.041, 5.842], [0.976, 9.902, 5.322], [5.645, 8.907, 6.614], [2.952, 1.328, 8.514], [6.738, 1.584, 9.828], [2.573, 4.795, 17.792], [6.601, 6.597, 11.825], [3.665, 7.557, 11.203], [1.52, 2.469, 12.692], [4.52, 3.094, 12.841], [10.133, 7.95, 12.708], [2.338, 2.895, 6.093], [7.554, 1.718, 12.368], [3.585, 6.469, 10.029], [7.004, 6.081, 10.303], [3.351, 7.867, 7.688], [0.69, 3.065, 5.96], [9.98, 10.101, 7.464], [4.397, 5.188, 6.203], [5.632, 0.377, 9.804], [6.078, 9.379, 9.3], [7.082, 5.584, 12.971], [5.934, 4.643, 6.0], [2.359, 10.478, 5.937], [3.961, 5.355, 7.771], [3.424, 9.337, 5.515], [2.252, 0.192, 7.569], [2.692, 1.472, 5.342], [4.458, 0.77, 8.778], [8.807, 7.499, 6.662], [10.143, 7.243, 7.525], [4.354, 6.725, 5.588], [0.451, 2.039, 11.547], [9.452, 5.543, 9.407], [5.576, 3.294, 11.635], [9.003, 0.622, 8.245], [7.481, 0.161, 7.816], [3.309, -0.026, 15.786], [4.7, 4.726, 23.111], [5.85, 2.975, 23.536], [8.671, 8.193, 19.445], [4.785, 1.401, 15.719], [8.834, 4.957, 19.285], [3.841, 4.729, 15.807], [11.1, 2.985, 23.54], [2.312, 9.96, 19.92], [6.296, 2.894, 16.032], [7.562, 8.294, 17.701], [3.408, 2.983, 23.487], [0.813, 2.908, 15.961], [6.171, 4.727, 21.722], [2.363, 3.044, 19.858], [9.916, 6.778, 18.985], [6.17, 8.228, 21.719], [11.097, 9.984, 23.535], [6.189, 9.993, 18.146], [8.655, 9.982, 23.485], [8.697, 8.232, 21.528], [6.171, 1.23, 21.717], [8.395, 7.487, 14.777], [3.406, 9.98, 23.482], [6.135, 10.125, 15.853], [7.452, 8.02, 12.223], [3.45, 1.235, 21.527], [4.772, 9.996, 19.586], [3.448, 8.234, 21.523], [9.737, 4.875, 15.151], [5.847, 9.979, 23.532], [5.845, 6.477, 23.534], [10.548, 4.425, 18.566], [6.078, 6.543, 17.89], [2.036, 9.985, 22.009], [3.728, 1.274, 19.446], [8.699, 4.731, 21.53], [11.096, 6.481, 23.536], [7.612, 4.997, 17.646], [8.654, 6.485, 23.485], [0.944, 9.898, 11.405], [7.289, 2.979, 22.01], [8.873, 1.062, 19.36], [2.039, 2.985, 22.011], [3.477, 2.834, 16.072], [7.443, 6.498, 19.838], [8.7, 1.234, 21.529], [7.404, 9.955, 19.883], [8.657, 2.982, 23.487], [3.74, 4.726, 19.448], [4.698, 8.228, 23.108], [9.948, 8.232, 23.113], [6.368, 3.081, 17.984], [7.285, 6.479, 22.011], [9.952, 4.731, 23.114], [3.404, 6.484, 23.478], [4.703, 1.228, 23.111], [2.336, 6.426, 19.947], [1.351, 3.036, 17.934], [7.287, 9.98, 22.01], [0.92, 8.234, 21.723], [4.814, 6.52, 19.454], [7.855, 3.011, 19.57], [2.206, 8.047, 17.87], [4.952, 2.999, 19.604], [9.952, 1.234, 23.114], [3.524, 8.215, 19.375], [0.922, 1.238, 21.724], [3.449, 4.729, 21.525], [2.034, 6.483, 22.007], [2.459, 1.283, 17.918], [4.882, 1.684, 13.683], [0.92, 4.733, 21.721], [5.082, 4.669, 17.755], [1.208, 6.26, 18.326], [10.594, -0.21, 16.136], [6.524, -0.007, 13.058], [4.402, 8.619, 15.483], [9.855, 9.736, 19.138], [5.361, 6.387, 15.925], [1.161, 10.004, 17.998], [3.304, -0.052, 12.267], [10.495, 1.714, 18.614], [7.8, 0.84, 17.697], [4.619, 9.342, 13.544], [8.588, 9.657, 15.968], [5.193, 1.286, 17.833], [7.693, 5.335, 14.955], [3.054, 2.77, 12.128], [4.973, 8.347, 17.723], [1.781, 1.142, 13.568], [1.537, 1.006, 15.437]]}, "run_times": ["melt and quench of 2 cells with the learned potential PET-MAD, 64 runs (163 atoms): 2,088 to 6,359 s each on 4 vCPUs (AMD EPYC, Intel Xeon).", "r²SCAN relaxation, 127 runs (163 atoms): 118 to 863 s each on 16 vCPUs (AMD EPYC, Intel Xeon).", "HSE06 single point, 4 runs (163 atoms): 732 to 803 s each on 16 vCPUs (AMD EPYC, Intel Xeon)."]}